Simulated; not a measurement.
{"formula": "C18H14N2O4", "space_group": "P-1", "property": "spin–orbit splittings at the band edges", "method": {"name": "r²SCAN with spin–orbit coupling", "program": "dft", "known_error": "In our tests on 11 semiconductors with no atom heavier than tellurium, r²SCAN's split-off energies were typically 5% under the measured ones (in Carrier and Wei, arXiv:cond-mat/0403409), while its gaps are usually too narrow, and its spin splittings have had only one test against measurement (Sakano et al., arXiv:1205.3005)."}, "notes": ["The bands, and so the gap, were made self-consistent with spin–orbit coupling, with no atom moved.", "The crystal has an inversion, which with time reversal keeps every level twofold, so no band's spins are split.", "Coordinates of k are in the reciprocal axes of the conventional cell.", "The remaining notes are on the crystal's structure and ground state.", "In a crystal of molecules, the gap in r²SCAN+rVV10 was typically 35 to 45% narrower than by G₀W₀ in our tests."], "structure": {"cell": {"a": 6.678, "b": 6.759, "c": 8.209, "alpha": 99.3, "beta": 96.85, "gamma": 106.54}, "sites": [["C", "2i", 0.0279, 0.419, 0.0404], ["C", "2i", 0.0413, 0.8339, 0.7817], ["C", "2i", 0.101, 0.6871, 0.8586], ["C", "2i", 0.211, 0.3636, 0.0192], ["C", "2i", 0.2573, 0.2114, 0.0979], ["C", "2i", 0.3094, 0.5409, 0.5105], ["C", "2i", 0.3582, 0.391, 0.5905], ["C", "2i", 0.3943, 0.8047, 0.3257], ["C", "2i", 0.4499, 0.6502, 0.4188], ["H", "2i", 0.1394, 0.916, 0.702], ["H", "2i", 0.1612, 0.5744, 0.5166], ["H", "2i", 0.1941, 0.9613, 0.291], ["H", "2i", 0.2476, 0.6578, 0.8379], ["H", "2i", 0.2475, 0.3027, 0.6591], ["H", "2i", 0.3185, 0.4345, 0.9413], ["H", "2i", 0.3946, 0.1606, 0.0798], ["O", "2i", 0.2259, 0.8534, 0.3635], ["O", "2i", 0.4963, 0.8755, 0.222], ["N", "2i", 0.1349, 0.1159, 0.1973]], "relaxed_in": "r²SCAN+rVV10", "starting_structure": "a measured one from the Crystallography Open Database"}, "values": {"r²SCAN_gap_without_the_coupling_eV": 3.31, "r²SCAN_gap_with_the_coupling_eV": 3.31, "valence_top_at": "zone-boundary point k = (0.5, −0.5, 0)", "conduction_bottom_at": "zone-boundary point k = (0.5, −0.5, 0.5)", "valence_spin_splitting_meV": 0, "valence_spin_splitting_coefficient_α_eV_Å": 0, "conduction_spin_splitting_meV": 0, "conduction_spin_splitting_coefficient_α_eV_Å": 0}, "ground_state": {"method": "r²SCAN+rVV10", "program": "dft", "energy_above_hull_meV_per_atom": 194, "magnetic_order": "none"}, "notes_on_the_results": {"notes": ["Without the coupling, the valence edge at the zone-boundary point k = (0.5, −0.5, 0) has three levels within 190 meV. With it, the second pair of levels there lies 150 meV lower than the first, and the third 190 meV lower. The closest fit to one threefold level has a split-off energy of under 1 meV. That doesn't count as a value, since unrelated levels can fit so small an energy by chance.", "Without the coupling, the conduction edge isn't a threefold level that lies clear of the other bands, so it gets no split-off energy."]}, "run_times": {"this_property": ["r²SCAN single point, 2 runs (38 atoms): 6 s (30 k-points) and 16 s (120 k-points) on 16 vCPUs (AMD EPYC).", "r²SCAN single point with band energies, 3 runs (38 atoms, 30 k-points): from 5 s (bands at 15 k-points) to 9 s (bands at 52 k-points) on 16 vCPUs (AMD EPYC), summing to 23 s.", "r²SCAN+SOC single point with band energies (38 atoms, 30 k-points, with a search for the band edges over many further k-points): 15 s on 16 vCPUs (AMD EPYC).", "Together these used 16 vCPU-minutes."]}}